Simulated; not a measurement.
{"formula": "RhPdAl2", "space_group": "P4/mmm", "property": "relaxed structure and formation energy", "method": {"name": "r²SCAN", "program": "dft", "known_error": "On alloys and other crystals with few anions or none in our tests, it missed measured formation enthalpies by 0.05 eV per atom and volumes by 1.5% on average. Its competing phases and elements may have used any of our builds. Put on one zero, their energies agreed within 0.13 meV per atom in nine of ten, but about one magnetic run in fifty ended in another state."}, "notes": ["A learned potential took the relaxation's first steps, and DFT finished it. No distortion of lower symmetry was looked for, except any that an order of spins or orbitals brings, so the crystal may be unstable against one.", "The hull is built from a list of measured and predicted phases of these elements, in the same method. Most of those were relaxed by a learned potential and then loosely by DFT, which in a few left the potential's cell as it was.", "In our tests the cohesive energies of 22 transition metals missed by 0.4 eV per atom on average, and a compound carries its elements' errors in proportion.", "The states at the Fermi level are averaged over about 0.1 eV.", "The formation energy is relative to fcc Rh, fcc Pd (ferromagnetic in r²SCAN, unlike the real metal; the moments lower that metal by about 10 meV per Pd atom) and fcc Al.", "Our list of phases has no other structure of this formula, so none was compared."], "values": {"formation_energy_eV_per_atom": -1.007, "energy_above_hull_meV_per_atom": 39, "cohesive_energy_eV_per_atom": 5.19, "band_gap_eV": 0.0, "states_at_fermi_level_per_eV_per_atom": 0.27, "unenhanced_sommerfeld_coefficient_mJ_per_K2_per_mol_of_atoms": 0.63, "density_g_per_cm3": 7.96, "volume_Å3_per_atom": 13.73, "magnetic_order": "none", "dimensions_of_bonding": 3, "is_polar": false, "nearest_neighbours_Å": {"Rh–Al": 2.58, "Pd–Al": 2.65}, "neighbours": {"Rh": "8 Al at 2.58 Å and 4 Rh at 2.95 Å", "Pd": "8 Al at 2.65 Å and 4 Pd at 2.95 Å", "Al": "4 Rh at 2.58 Å, 4 Pd at 2.65 Å and 4 Al at 2.95 Å"}, "shortest_distances_of_other_pairs_Å": {"Rh–Pd": 3.16}, "lowest_mixture_of_other_formulas": [{"formula": "PdAl", "space_group": "P2_13", "share_of_atoms": 0.5, "formation_energy_eV_per_atom": -0.926, "structure_is_from": "the Materials Project"}, {"formula": "RhAl", "space_group": "Pm-3m", "share_of_atoms": 0.5, "formation_energy_eV_per_atom": -1.167, "structure_is_from": "the Materials Project"}], "energy_above_that_mixture_meV_per_atom": 39}, "structure": {"cell": {"a": 2.948, "c": 6.322}, "sites": [["Rh", "1a", 0, 0, 0], ["Pd", "1b", 0, 0, 0.5], ["Al", "2h", 0.5, 0.5, 0.2413]], "relaxed_in": "r²SCAN", "before_relaxation": {"source": "a calculated one from the Alexandria database", "space_group": "P4/mmm", "cell": {"a": 2.968, "c": 6.382}, "sites": [["Rh", "1a", 0, 0, 0], ["Pd", "1b", 0, 0, 0.5], ["Al", "2h", 0.5, 0.5, 0.2417]]}}, "notes_on_the_results": {"notes": ["No lower state came from starting with parallel or opposed spins."]}, "run_times": {"relaxation_and_ground_state": ["The learned potential PET-MAD, first guess at the structure, which DFT may not use (4 atoms): 13 s on 4 vCPUs (Intel Xeon).", "r²SCAN single point, 9 runs: from 5 s (4 atoms, 576 k-points, light settings) to 11 s (8 atoms, 288 k-points, spin-polarised, light settings) on 4 vCPUs (AMD EPYC), summing to 60 s.", "r²SCAN relaxation (4 atoms, 648 k-points, 11 steps): 11 s on 4 vCPUs (AMD EPYC).", "r²SCAN relaxation (4 atoms, 3,888 k-points, 6 steps): 9 s on 16 vCPUs (AMD EPYC).", "r²SCAN single point with band energies (4 atoms, 784 k-points, bands at 337 k-points): 4 s on 4 vCPUs (AMD EPYC).", "Together these used 8.3 vCPU-minutes."]}}